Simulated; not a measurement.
{"formula": "YRu2", "space_group": "P6_3/mmc", "property": "phonon-limited electrical resistivity", "method": {"name": "An attempt at harmonic phonons and their coupling to each spin's electrons by linear response in PBEsol, without spin–orbit coupling", "program": "dft", "known_error": "It leaves out magnons and disorder of the spins, and in our tests it gave 0.24 to 0.79 times the measured resistivities of seven magnets that are ordered at 300 K, and Fe's current a polarisation of 21%, against 77% measured in a film (arXiv:2412.20531)."}, "notes": ["It's in PBEsol since we don't run r²SCAN's linear response on magnets."], "caution": "The crystal's structure or ground state is in some doubt; see the notes after the results.", "values": {"resistivity_300K_microohm_cm": null}, "structure": {"cell": {"a": 5.223, "c": 8.951}, "sites": [["Y", "4f", "1/3", "2/3", 0.0677], ["Ru", "2a", 0, 0, 0], ["Ru", "6h", 0.8296, 0.6592, 0.25]], "relaxed_in": "r²SCAN", "starting_structure": "a calculated one from the Materials Project"}, "ground_state": {"method": "r²SCAN", "program": "dft", "energy_above_hull_meV_per_atom": 0, "magnetic_order": "ferromagnetic", "kind_of_order_is_decided_in_this_method": false}, "notes_on_the_results": {"notes": ["No value is given. PBEsol loses its moments, so the response would be of another state than the ground state's. Either state may be the real one.", "The remaining notes are on the crystal's structure and ground state.", "Learned potentials relaxed some other structures of this formula and put them higher, and DFT didn't calculate them, so one may still be lower.", "The magnetic order is undecided, since the lowest states are too close to rank with confidence. DFT often gives a metal weak moments that the real one lacks, so this one's may not be real."]}, "run_times": {"this_property": ["PBEsol single point, 3 runs (12 atoms): from 9 s (75 k-points, spin-polarised) to 32 s (600 k-points, spin-polarised) on 4 vCPUs (AMD EPYC), summing to 55 s.", "PBEsol relaxation (12 atoms, 245 k-points, 6 steps): 16 s on 4 vCPUs (AMD EPYC).", "Together these used 4.7 vCPU-minutes."]}}